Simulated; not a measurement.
{"reaction": "ZrCl4(PH3) → ZrCl4 + PH3", "what": "Loss of PH3 from tetrachloro(phosphine)zirconium as a neutral molecule, in the gas", "ligands": {"PH3": "phosphine"}, "about": "Each species is calculated as one uncharged molecule in vacuum, in its lowest form found, whatever its form in a real solid, liquid or vapour. Molecules are chosen to fill series, and some have never been made.", "series": ["Loss of PH3 from MCl4(PH3) as a neutral molecule, in the gas", "Loss of L from ZrCl4L as a neutral molecule, in the gas", "Loss of PH3 from Zr(PH3)Z4 as a neutral molecule, in the gas"], "method": {"program": "The DFT code, in Gaussian basis sets, with all electrons and scalar relativity (X2C).", "structures": "Shapes, conformers and spins were searched with the learned potential OrbMol-v2. The lowest few of each spin were then relaxed in PBE0-D3(BJ), which also gave the harmonic vibrations. That used x2c-TZVPPall on C and H, and the energies' basis on other atoms.", "energies": "Single points on those structures, each with a search for lower electronic states, in x2c-TZVPPall (quadruple zeta from K on) with added diffuse functions, and with no counterpoise correction. Open shells are unrestricted, and so is a singlet where that lowers it. Each species has the spin that is lowest in ωB97M-V, which is the main method. ωB97M(2) is a double hybrid.", "CCSD(T)": "On restricted Hartree–Fock orbitals, in x2c-TZVPPall, plus MP2's change on going to x2c-QZVPPall with added diffuse functions. Hf to Hg instead have cc-pwCVTZ-PP and cc-pwCVQZ-PP, with core potentials. The valence is correlated, with any shells just under it, and the rest is frozen. It isn't extrapolated to a complete basis.", "thermal_terms": "An ideal gas at 1 bar, of rigid rotors with PBE0-D3(BJ)'s unscaled harmonic vibrations. The entropy of modes under about 100 cm⁻¹ is damped by Grimme's formula. Only one conformer counts, so entropies and free energies of floppy molecules are rough. All the methods share these terms, and the spin–orbit shift.", "charges_and_bond_orders": "Intrinsic charges and spin populations come from the DFT code's own form of intrinsic atomic orbitals, and bond orders are Wiberg–Mayer indices in similar orbitals.", "spin_orbit_coupling": "Its shift is that of self-consistent two-component PBE0, in a triple-zeta basis with spin–orbit core potentials on heavy atoms. A light degenerate radical has its first-order lowering instead, and a free F, Cl or Br atom has its hydride's shift plus that lowering (an atom's from the DFT code's built-in PBE atom)."}, "check_against_measurements": "This reaction counts as unchecked, as the check had too few cases like it. On 25 measured binding enthalpies of neutral ligands (mostly CO on transition metals, and amines and ethers on group 13), ωB97M-V is off by a mean of 13 kJ/mol (12%), and misses the marks that were set beforehand.", "check_of_the_search": "Of 139 random reactions that were searched again, with 2.5 times the effort and other random starts, 0 of 263 species and 2 of 32 saddles came out over 4 kJ/mol lower. The largest fall in a barrier was 41 kJ/mol (13%). The reaction enthalpies moved by a mean of 0.1 kJ/mol (0.04%). That leaves out 1 whose repeat hadn't ended.", "products_less_reactants": {"enthalpy_at_298_K_kJ_per_mol": {"ωB97M-V": 38.8, "PBE0-D3(BJ)": 44.9, "r²SCAN-D4": 38.9, "ωB97M(2)": 40.9, "CCSD(T)": 39.4}, "agreement": "The 5 values agree on its sign. They span 6 kJ/mol, or 16% of ωB97M-V's.", "its_parts_kJ_per_mol": {"ωB97M-V electronic energy": 45.8, "spin–orbit shift": 0.0, "PBE0-D3(BJ) zero-point energy": -7.4, "heating to 298 K": 0.4}, "PBE0-D3(BJ)_entropy_at_298_K_J_per_mol_K": 132, "ωB97M-V_Gibbs_energy_at_1_bar_kJ_per_mol": {"298 K": -1, "500 K": -28, "700 K": -55}, "D3(BJ)_dispersion's_part_of_PBE0's_value_kJ_per_mol": 14.3}, "the_broken_bond_in_PBE0-D3(BJ)": {"ligand": "PH3", "distances_Å": {"Zr–P": 2.874}, "bond_order": 0.35, "relaxed_force_constant_N_per_m": 47, "ligand's_intrinsic_charge_e": 0.19, "ligand's_Bader_charge_e": 0.09, "electronic_energy_to_part_the_unrelaxed_fragments_kJ_per_mol": 75, "their_relaxation_afterwards_kJ_per_mol": {"the rest": -18, "the ligand": -5}}, "ceilings_on_the_rate": {"method": "A rough ceiling, as no path was searched: the equilibrium constant, times the rate at which the two products would rejoin if every collision of hard spheres 5 Å across did so, and at most kT/h. A barrier to rejoining, a change of spin or the need to line up makes the real rate lower, perhaps by powers of ten. It's the forward rate alone, in the high-pressure limit, so a small molecule at a reactor's pressure can be far slower, and a surface far faster. The rates aren't checked against measurements, and an error of 10 kJ/mol changes one 8-fold at 300 °C. The methods share their entropies, whose error can be tenfold too, and isn't in the spread.", "200 °C": {"log10_of_the_rate_per_s": {"ωB97M-V": 12.6, "PBE0-D3(BJ)": 11.9, "r²SCAN-D4": 12.6, "ωB97M(2)": 12.3, "CCSD(T)": 12.5}, "spread_across_methods_in_powers_of_ten": 0.7, "in_ωB97M-V": {"set_by": "the products' parting", "ΔH_kJ_per_mol": 36, "log10_of_the_prefactor_of_exp(−ΔH/RT)_per_s": 16.6}}, "300 °C": {"log10_of_the_rate_per_s": {"ωB97M-V": 13.1, "PBE0-D3(BJ)": 12.7, "r²SCAN-D4": 13.1, "ωB97M(2)": 13.1, "CCSD(T)": 13.1}, "spread_across_methods_in_powers_of_ten": 0.3, "at the cap that kT/h sets": ["ωB97M-V", "r²SCAN-D4", "ωB97M(2)", "CCSD(T)"]}, "400 °C": "In every method it's at the cap that kT/h sets, 10^13.1 per s, so the energies don't limit it."}, "species": [{"species": "ZrCl4(PH3)", "name": "tetrachloro(phosphine)zirconium", "formula": "H3Cl4PZr", "spin": "singlet", "starts_relaxed": {"by the learned potential": 32, "by DFT, until clearly higher": 3}, "in_PBE0-D3(BJ)": {"bonds_to_the_centre": [{"ligand": "Cl", "count": 2, "distances_Å": {"Zr–Cl": 2.337}, "bond_order": 1.01, "relaxed_force_constant_N_per_m": 227, "ligand's_intrinsic_charge_e": -0.33}, {"ligand": "Cl", "count": 2, "distances_Å": {"Zr–Cl": 2.348}, "bond_order": 0.98, "relaxed_force_constant_N_per_m": 204, "ligand's_intrinsic_charge_e": -0.35}, {"ligand": "PH3", "count": 1, "distances_Å": {"Zr–P": 2.874}, "bond_order": 0.35, "relaxed_force_constant_N_per_m": 47, "ligand's_intrinsic_charge_e": 0.19}], "angles_degrees": {"Cl–Zr–Cl": [101, 117], "Cl–Zr–P": [79, 180]}, "centre's_charge_e": {"intrinsic": 1.2, "Bader": 2.37}, "dipole_moment_D": 4.33, "highest_filled_level_eV": -8.54, "orbital_gap_eV": 6.03, "zero_point_energy_kJ_per_mol": 83.2, "entropy_at_298_K_J_per_mol_K": 442, "strongest_harmonic_infrared_bands_[cm⁻¹,km/mol]": [[392, 154], [404, 234], [985, 71], [2461, 18], [2482, 19]], "atoms_Å": "Zr 0.000 0.000 0.000; Cl 0.404 1.671 1.584; Cl -0.551 -1.799 1.404; Cl -1.759 0.973 -1.213; Cl 2.088 -0.098 -1.068; P -0.502 -2.057 -1.943; H -0.373 -1.752 -3.313; H -1.774 -2.661 -1.982; H 0.284 -3.227 -1.915"}}, {"species": "ZrCl4", "name": "zirconium tetrachloride", "formula": "Cl4Zr", "spin": "singlet", "starts_relaxed": {"by the learned potential": 16, "by DFT, until clearly higher": 3}, "in_PBE0-D3(BJ)": {"bonds_to_the_centre": [{"ligand": "Cl", "count": 4, "distances_Å": {"Zr–Cl": 2.316}, "bond_order": 1.06, "relaxed_force_constant_N_per_m": 249, "ligand's_intrinsic_charge_e": -0.32}], "angles_degrees": {"Cl–Zr–Cl": [109, 110]}, "centre's_charge_e": {"intrinsic": 1.26, "Bader": 2.37}, "dipole_moment_D": 0.0, "highest_filled_level_eV": -9.71, "orbital_gap_eV": 7.02, "zero_point_energy_kJ_per_mol": 13.0, "entropy_at_298_K_J_per_mol_K": 363, "strongest_harmonic_infrared_bands_[cm⁻¹,km/mol]": [[105, 8], [427, 352]], "atoms_Å": "Zr 0.000 0.000 0.000; Cl 0.553 -2.246 0.125; Cl 0.096 0.698 -2.206; Cl 1.498 1.234 1.263; Cl -2.144 0.314 0.816"}}, {"species": "PH3", "name": "phosphine", "formula": "H3P", "smiles": "P", "spin": "singlet"}], "run_times": ["search over shapes, conformers and spins, with the learned potential OrbMol-v2, 3 runs (4 to 9 atoms): 8 to 61 s each on 4 vCPUs (AMD EPYC).", "PBE0-D3(BJ) relaxations and vibrations, in the DFT code (9 atoms): 340 s on 8 vCPUs (AMD EPYC).", "single points in four functionals, with PBE0's charges and bond orders, in the DFT code (9 atoms): 119 s on 8 vCPUs (AMD EPYC).", "PBE0-D3(BJ) relaxations and vibrations, in the DFT code, 2 runs (4 to 5 atoms): 8 to 208 s each on 4 vCPUs (AMD EPYC).", "single points in four functionals, with PBE0's charges and bond orders, in the DFT code, 2 runs (4 to 5 atoms): 8 to 40 s each on 4 vCPUs (AMD EPYC).", "PBE0 single points without and with spin–orbit coupling, in the DFT code, 3 runs (4 to 9 atoms): 3 to 28 s each on 4 vCPUs (AMD EPYC).", "CCSD(T) in a triple-zeta basis, and MP2 in a quadruple-zeta one, in the DFT code (9 atoms): 96 s on 16 vCPUs (AMD EPYC).", "CCSD(T) in a triple-zeta basis, and MP2 in a quadruple-zeta one, in the DFT code (5 atoms): 30 s on 8 vCPUs (AMD EPYC).", "CCSD(T) in a triple-zeta basis, and MP2 in a quadruple-zeta one, in the DFT code (4 atoms): 4 s on 4 vCPUs (AMD EPYC).", "PBE0-D3(BJ) single points of the two unrelaxed fragments, in the DFT code (5 atoms): 14 s on 4 vCPUs (AMD EPYC)."]}